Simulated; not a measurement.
{"formula": "HgZnS2", "space_group": "Pmc2_1", "property": "orbital make-up of the electronic states", "method": {"name": "r²SCAN, with Löwdin's projections of the states", "program": "our DFT code", "known_error": "In our tests on 61 crystals, our DFT code and VASP agreed within 0.05 eV on a centre and 1 point on a share nine times in ten, but another choice of orbitals often changes a share by 10 to 60% of itself, and typically moves a centre by 0.1 eV, or by 0.3 for an early metal's d and 0.7 for a metal's p."}, "notes": ["Our DFT code projects the states on free atoms' orbitals, made orthogonal by Löwdin's method, and our own script averages over energy, so counts and shares are approximate.", "A shell's centre is the mean energy of the middle 80% of its filled states, over all its element's atoms, and its marks are the means around their 10% and 90% points. Its count includes its share of the bonds, so a formally empty shell has one too.", "In our tests against measurement (in arXiv:1505.05245 and arXiv:2007.11150), r²SCAN put the d states of Zn and Cd 1.6 to 3.2 eV too high.", "Energies are from the valence-band top, and states are counted down to −17 eV. A shell may have gaps between its marks, so its centre is a mean and needn't be a level. Weight in a distant band can pull a mark far out, and the centre too.", "The shares of the highest filled and the lowest empty state are means over any states that are degenerate with them. Those within 0.3 eV can differ, since a flatter band nearby can outweigh that state.", "These states are calculated without spin–orbit coupling, which would split Hg 5d."], "caution": "Some of these results are doubtful; see the notes after them.", "values": {"filled_shells": {"Hg 5d": {"electrons_per_atom": 10.0, "centre_eV": -6.41, "lower_mark_eV": -6.9, "upper_mark_eV": -4.6}, "Zn 3d": {"electrons_per_atom": 10.0, "centre_eV": -6.36, "lower_mark_eV": -6.8, "upper_mark_eV": -5.5}, "S 3p": {"electrons_per_atom": 5.1, "centre_eV": -2.73, "lower_mark_eV": -6.3, "upper_mark_eV": -0.9}}, "shares_within_0.3_eV_of_the_valence_band_top_percent": {"S 3p": 86, "Hg 5d": 8, "Zn 3d": 4, "the rest": 2}, "shares_within_0.3_eV_of_the_conduction_band_bottom_percent": {"S 3p": 16, "the rest": 84}, "shares_of_the_highest_filled_state_percent": {"S 3p": 87, "Hg 5d": 9, "Zn 3d": 4, "the rest": 1}, "shares_of_the_lowest_empty_state_percent": {"S 3p": 6, "the rest": 94}}, "structure": {"cell": {"a": 3.951, "b": 6.954, "c": 6.565}, "sites": [["Hg", "2a", 0, 0.1729, 0], ["Zn", "2b", 0.5, 0.3378, 0.4914], ["S", "2a", 0, 0.1808, 0.3885], ["S", "2b", 0.5, 0.3565, 0.847]], "relaxed_in": "r²SCAN", "starting_structure": "a calculated one from the Alexandria database"}, "ground_state": {"method": "r²SCAN", "program": "our DFT code", "energy_above_hull_meV_per_atom": 29, "magnetic_order": "none"}, "notes_on_the_results": {"notes": ["At the conduction-band bottom the band is so light that few k-points lie near it, so the shares within 0.3 eV of it may be off by 10 points.", "The rest of the states lies in shells that aren't named, such as most elements' outer s, or in no orbital, as between the atoms. At the conduction-band bottom it is so large that the named shells are a poor description. Most metals' empty p shells aren't projected on, so their neighbours' counts and shares take in part of that weight.", "The remaining notes are on the crystal's structure and ground state.", "Without spin–orbit coupling, a narrow gap in r²SCAN of a compound of Sb, Te, Hg or Tl can be too wide as well as too narrow."]}, "run_times": {"this_property": ["Our DFT code, r²SCAN single point with density of states (8 atoms, 200 k-points, 1,008-point k-mesh for the density of states): 19 s on 16 vCPUs (AMD EPYC)."]}}